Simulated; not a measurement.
{"formula": "LaAg9Zn3", "space_group": "C2/m", "property": "plasma frequency and Fermi velocity", "method": {"name": "r²SCAN", "program": "The DFT code and BoltzTraP2 26.3.1", "known_error": "In our tests on 28 metals, its plasma frequencies missed the measured ones by 13% in the median and were mostly too high, most of all in the magnets Fe and FeSn, at 1.7 and 2.6 times the measured."}, "notes": ["BoltzTraP2 interpolated the bands from 15810 irreducible k-points. The sums over the Fermi surface are at 300 K, without spin–orbit coupling. The plasma frequency is Drude's, unscreened. All electrons are taken to have one mean free path λ, which isn't calculated. Correlations that make electrons heavier are left out."], "structure": {"cell": {"a": 5.257, "b": 13.447, "c": 7.057, "beta": 109.37}, "sites": [["La", "2a", 0, 0, 0], ["Ag", "2c", 0, 0, 0.5], ["Ag", "8j", 0.0932, 0.3891, 0.2175], ["Ag", "8j", 0.1559, 0.1789, 0.3459], ["Zn", "2d", 0, 0.5, 0.5], ["Zn", "4e", 0.25, 0.25, 0]], "relaxed_in": "r²SCAN", "starting_structure": "a calculated one from the Alexandria database"}, "values": {"plasma_frequency_eV": 4.99, "rms_fermi_velocity_1e5_m_per_s": 6.77, "resistivity_times_mean_free_path_1e-16_ohm_m2": 14.3, "lowest_plasma_frequency_eV": 4.73, "highest_plasma_frequency_eV": 5.26, "resistivity_times_mean_free_path_along_best_axis_1e-16_ohm_m2": 13.0, "resistivity_times_mean_free_path_along_worst_axis_1e-16_ohm_m2": 15.9}, "ground_state": {"method": "r²SCAN", "program": "dft", "energy_above_hull_meV_per_atom": 3, "magnetic_order": "none"}, "notes_on_the_results": {"notes": ["The plasma frequency is 5.26 eV at 4° from the normal to the ab plane, 4.95 along b and 4.73 at 4° from a, with a root mean square of 4.99. On their own k-mesh, these sums have 0.38 states per eV and atom at the Fermi level.", "The resistivity times λ is 13.0 × 10⁻¹⁶ Ω m² at 4° from the normal to the ab plane, 14.3 along b and 15.9 at 4° from a, with a harmonic mean of 14.3."]}, "run_times": {"this_property": ["r²SCAN single point with band energies, 36 runs (13 atoms, 240 k-points): from 19 s (bands at 320 k-points) to 95 s (bands at 771 k-points) on 16 vCPUs, summing to 33 min.", "BoltzTraP2, band interpolation and Boltzmann transport, 4 runs (13 atoms, 6 bands): from 8 s (266 irreducible k-points) to 26 s (1,958 irreducible k-points) on 4 vCPUs (AMD EPYC), summing to 51 s.", "BoltzTraP2, band interpolation and Boltzmann transport, 2 runs (13 atoms, 6 bands): 67 s (5,392 irreducible k-points) and 15 min (15,810 irreducible k-points) on 32 vCPUs.", "Together these used 17 vCPU-hours."]}}